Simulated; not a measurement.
{"formula": "Zr2Ir2BiAs", "space_group": "Pm", "property": "relaxed structure and formation energy", "method": {"name": "r²SCAN", "program": "dft", "known_error": "On compounds other than oxides and halides in our tests, it missed measured formation enthalpies by 0.06 eV per atom and volumes by 1.6% on average. Its competing phases and elements may have used any of our builds. Put on one zero, their energies agreed within 0.13 meV per atom in nine of ten, but about one magnetic run in fifty ended in another state."}, "notes": ["A learned potential took the relaxation's first steps, and DFT finished it. No distortion of lower symmetry was looked for, except any that an order of spins or orbitals brings, so the crystal may be unstable against one.", "The values with spin–orbit coupling rest on a further run, with no atom moved. All the others leave it out. In our tests on four compounds of Pb, formation energies lay 0.12 eV per atom below measured enthalpies on average without the coupling, and 0.03 below with it.", "The hull is built from a list of measured and predicted phases of these elements, in the same method. Most of those were relaxed by a learned potential and then loosely by DFT, which in a few left the potential's cell as it was.", "In our tests the cohesive energies of 22 transition metals missed by 0.4 eV per atom on average, and a compound carries its elements' errors in proportion.", "Without spin–orbit coupling, which lowers free atoms of Tl, Pb, Bi and Po, the cohesive energy is too high.", "A label such as Zr1 counts that element's sites, in the structure's order.", "Our list of phases has no other structure of this formula, so none was compared.", "Its band edges weren't searched for again with spin–orbit coupling, so its gap with that may be too wide. Its two gaps alone don't show whether spin–orbit coupling has inverted the bands.", "Without spin–orbit coupling, the gap in r²SCAN of a compound of Pb, Bi or Po can be far wider than the real one, as it is in PbTe and Bi₂Te₃.", "With spin–orbit coupling a gap in r²SCAN is usually too narrow, unless the bands are inverted, so it needn't be nearer the real one than the gap without."], "caution": "Some of these results are doubtful; see the notes after them.", "structure": {"cell": {"a": 10.89, "b": 4.443, "c": 10.911, "beta": 109.5}, "sites": [["Zr", "1a", 0, 0, 0], ["Zr", "1a", 0.2417, 0, 0.7544], ["Zr", "1a", 0.4909, 0, 0.5081], ["Zr", "1a", 0.7497, 0, 0.27], ["Zr", "1b", 0.1206, 0.5, 0.3921], ["Zr", "1b", 0.3748, 0.5, 0.1343], ["Zr", "1b", 0.6141, 0.5, 0.8768], ["Zr", "1b", 0.874, 0.5, 0.6327], ["Ir", "1a", 0.0007, 0, 0.7543], ["Ir", "1a", 0.2411, 0, 0.5134], ["Ir", "1a", 0.5049, 0, 0.2678], ["Ir", "1a", 0.745, 0, 0.0067], ["Ir", "1b", 0.1237, 0.5, 0.1218], ["Ir", "1b", 0.3623, 0.5, 0.875], ["Ir", "1b", 0.6102, 0.5, 0.6245], ["Ir", "1b", 0.8739, 0.5, 0.3943], ["Bi", "1a", 0.2449, 0, 0.2586], ["Bi", "1a", 0.4953, 0, 0.009], ["Bi", "1a", 0.7444, 0, 0.7546], ["Bi", "1b", 0.8728, 0.5, 0.1345], ["As", "1a", 0.9963, 0, 0.5113], ["As", "1b", 0.1228, 0.5, 0.8803], ["As", "1b", 0.3676, 0.5, 0.6331], ["As", "1b", 0.6207, 0.5, 0.3873]], "relaxed_in": "r²SCAN", "before_relaxation": {"source": "a calculated one from the Open Quantum Materials Database", "space_group": "Pm", "cell": {"a": 10.959, "b": 4.472, "c": 10.983, "beta": 109.5}, "sites": [["Zr", "1a", 0, 0, 0], ["Zr", "1a", 0.242, 0, 0.7545], ["Zr", "1a", 0.491, 0, 0.508], ["Zr", "1a", 0.7502, 0, 0.2701], ["Zr", "1b", 0.121, 0.5, 0.392], ["Zr", "1b", 0.3751, 0.5, 0.1343], ["Zr", "1b", 0.6141, 0.5, 0.8766], ["Zr", "1b", 0.8742, 0.5, 0.633], ["Ir", "1a", 0.001, 0, 0.7545], ["Ir", "1a", 0.2415, 0, 0.5135], ["Ir", "1a", 0.5053, 0, 0.2679], ["Ir", "1a", 0.7451, 0, 0.0067], ["Ir", "1b", 0.1238, 0.5, 0.1216], ["Ir", "1b", 0.3624, 0.5, 0.8749], ["Ir", "1b", 0.6104, 0.5, 0.6243], ["Ir", "1b", 0.8743, 0.5, 0.3944], ["Bi", "1a", 0.245, 0, 0.2585], ["Bi", "1a", 0.4954, 0, 0.0091], ["Bi", "1a", 0.7445, 0, 0.7546], ["Bi", "1b", 0.873, 0.5, 0.1347], ["As", "1a", 0.9966, 0, 0.5114], ["As", "1b", 0.1229, 0.5, 0.8803], ["As", "1b", 0.3678, 0.5, 0.6329], ["As", "1b", 0.6212, 0.5, 0.3871]]}}, "values": {"formation_energy_eV_per_atom": -0.896, "energy_above_hull_meV_per_atom": 30, "cohesive_energy_eV_per_atom": 6.03, "band_gap_eV": 0.48, "gap_is_direct": true, "least_direct_gap_eV": 0.48, "density_g_per_cm3": 11.36, "volume_Å3_per_atom": 20.74, "magnetic_order": "none", "formation_energy_with_spin_orbit_eV_per_atom": -0.859, "band_gap_with_spin_orbit_eV": 0.31, "least_direct_gap_with_spin_orbit_eV": 0.31, "dimensions_of_bonding": 3, "is_polar": true, "nearest_neighbours_Å": {"Zr–Ir": 2.6, "Ir–As": 2.63, "Ir–Bi": 2.73}, "neighbours": {"Zr1": "4 Ir (1 at 2.68, 2 at 2.71 and 1 at 2.80 Å), 2 As at 3.10 Å and 4 Bi (1 at 3.15, 1 at 3.17 and 2 at 3.22 Å)", "Zr2": "4 Ir (1 at 2.62, 1 at 2.63 and 2 at 2.69 Å), 5 As (1 at 3.07, 2 at 3.11 and 2 at 3.13 Å) and 1 Bi at 3.20 Å", "Zr3": "4 Ir (2 at 2.67, 1 at 2.68 and 1 at 2.74 Å), 2 Bi at 3.12 and 3.15 Å and 4 As (2 at 3.13 and 2 at 3.15 Å)", "Zr4 and Zr5": "4 Ir at 2.66 to 2.96 Å, 3 As at 3.07 to 3.12 Å and 3 Bi at 3.18 to 3.24 Å", "Zr6": "4 Ir (1 at 2.69, 2 at 2.77 and 1 at 2.79 Å), 4 Bi (2 at 3.12 and 2 at 3.17 Å) and 2 As at 3.14 and 3.18 Å", "Zr7": "4 Ir (2 at 2.74 and 2 at 2.76 Å), 1 As at 3.08 Å and 5 Bi (2 at 3.15, 2 at 3.16 and 1 at 3.25 Å)", "Zr8": "4 Ir (1 at 2.60, 2 at 2.72 and 1 at 2.84 Å), 4 As (2 at 3.10, 1 at 3.12 and 1 at 3.14 Å) and 2 Bi at 3.15 Å", "Ir1, Ir2 and Ir8": "4 Zr at 2.60 to 2.74 Å, 3 As at 2.64 to 2.73 Å and 1 Bi at 2.79 to 2.83 Å", "Ir3, Ir6 and Ir7": "4 Zr at 2.66 to 2.84 Å, 2 As at 2.63 to 2.67 Å and 2 Bi at 2.78 to 2.80 Å", "Ir4": "4 Bi (1 at 2.73, 2 at 2.74 and 1 at 2.75 Å) and 4 Zr (2 at 2.76, 1 at 2.80 and 1 at 2.86 Å)", "Ir5": "1 As at 2.63 Å, 4 Zr (1 at 2.69, 2 at 2.71 and 1 at 2.96 Å) and 3 Bi (2 at 2.76 and 1 at 2.78 Å)", "Bi1, Bi2, Bi3 and Bi4": "4 Ir at 2.73 to 2.83 Å and 6 Zr at 3.12 to 3.25 Å", "As1, As2, As3 and As4": "4 Ir at 2.63 to 2.73 Å and 6 Zr at 3.07 to 3.18 Å"}, "lowest_mixture_of_other_formulas": [{"formula": "ZrIrAs", "space_group": "F-43m", "share_of_atoms": 0.5, "formation_energy_eV_per_atom": -1.063, "structure_is_from": "the Materials Project"}, {"formula": "ZrIrBi", "space_group": "F-43m", "share_of_atoms": 0.5, "formation_energy_eV_per_atom": -0.788, "structure_is_by_analogy": true}], "energy_above_that_mixture_meV_per_atom": 30}, "notes_on_the_results": {"notes": ["With a gap as narrow as this crystal's, r²SCAN can put the wrong valley lowest, as it does in Ge.", "Through its 1 to 5 As, each Zr shares faces with 0 to 2 Ir, edges with 0 to 8 Zr and 0 to 4 Ir, and corners with 5 to 12 Zr (Zr–As–Zr 90 to 180°) and 4 to 10 Ir. Through their 1 to 3 As, Ir1 to Ir3 and Ir5 to Ir8 each share a face with 0 to 1 Zr, edges with 0 to 3 Zr, and corners with 6 to 9 Zr and 3 to 9 Ir (Ir–As–Ir 108 to 113°). That count leaves out Bi.", "The formation energy is relative to ω-Zr (lower in r²SCAN than its usual form), fcc Ir, rhombohedral Bi and black As (not its usual form).", "No moments survive from a start with parallel spins.", "The band gap is direct, at Γ."]}, "run_times": {"relaxation_and_ground_state": ["The learned potential PET-MAD, first guess at the structure, which DFT may not use (24 atoms): 13 s on 4 vCPUs (Intel Xeon).", "r²SCAN single point, 3 runs (24 atoms): from 26 s (24 k-points, spin-polarised) to 34 s (96 k-points) on 16 vCPUs (AMD EPYC), summing to 91 s.", "r²SCAN single point (24 atoms, 24 k-points): 38 s on 4 vCPUs (AMD EPYC).", "r²SCAN relaxation (24 atoms, 40 k-points, 6 steps): 30 s on 16 vCPUs (AMD EPYC).", "r²SCAN single point with band energies, 2 runs (24 atoms, 48 k-points): 21 s (bands at 5 k-points) and 62 s (bands at 96 k-points) on 16 vCPUs (AMD EPYC).", "r²SCAN+SOC single point with band energies (24 atoms, 24 k-points, bands at 13 k-points): 92 s on 16 vCPUs (AMD EPYC).", "Together these used 82 vCPU-minutes."]}}